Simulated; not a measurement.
{"formula": "LaNi3", "space_group": "R-3m", "property": "surface energy and work function", "of": {"face": "(0 0 0 1)", "terminations": ["Ni, with La at 0.72 Å beneath it as cut", "La, with 3 Ni at 1.44 Å beneath it as cut"]}, "method": {"name": "r²SCAN on a slab", "program": "dft", "known_error": "In our r²SCAN tests on four faces of Fe and Ni, work functions were 0.25 to 1.0 eV too low, and Fe's mean surface energy matched measurement; other magnets' are untested."}, "notes": ["The slab was started in the crystal's magnetic order, and no other was tried at the face.", "The surface stress is rough: in our test on one face of a metal, it went from 0.8 to 1.9 N/m with the mesh and the thickness.", "The cut breaks 41.4 La–Ni (2.98 to 3.22 Å), 13.8 La–La (3.23 Å) and 13.8 Ni–Ni (2.59 Å) bonds per nm², for the two new faces together.", "The slab's two sides differ, so its energy and stress are their means, and any pair of numbers is in the order of the terminations.", "The slab is bare and stoichiometric. A learned potential (PET-OMat) chose its cut and starting positions, from which r²SCAN relaxed it, with its middle held. A reconstruction may have been missed, and no other thickness was tried."], "caution": "The crystal's structure or ground state is in some doubt; see the notes after the results.", "values": {"mean_surface_energy_J_per_m2": 1.09, "work_function_eV": [3.2, 2.31], "mean_tensile_surface_stress_averaged_over_directions_N_per_m": 3.3, "outer_atoms_move_out_from_slab_middle_A": [{"Ni": -0.35}, {"La": 0.05}]}, "structure": {"cell": {"a": 5.013, "c": 24.851}, "sites": [["La", "3a", 0, 0, 0], ["La", "6c", 0, 0, 0.1378], ["Ni", "3b", 0, 0, 0.5], ["Ni", "6c", 0, 0, 0.3324], ["Ni", "18h", 0.1674, 0.8326, 0.2533]], "relaxed_in": "r²SCAN", "starting_structure": "a measured one from the Crystallography Open Database", "slab": {"atoms": 24, "thickness_A": 16.6, "surface_cell": {"a": 5.01, "b": 5.01, "gamma": 120.0}}}, "ground_state": {"method": "r²SCAN", "program": "dft", "energy_above_hull_meV_per_atom": 7, "magnetic_order": "ferromagnetic", "kind_of_order_is_decided_in_this_method": false}, "notes_on_the_results": {"notes": ["Another cut of this face gives 1.07 J/m².", "The remaining notes are on the crystal's structure and ground state.", "The magnetic order is undecided, since the lowest states are too close to rank with confidence. DFT often gives a metal weak moments that the real one lacks, so this one's may not be real."]}, "run_times": {"this_property": ["The learned potential PET-OMat, first guess at the structure, which DFT may not use (12 atoms): 10 s on 4 vCPUs (AMD EPYC).", "The learned potential PET-OMat, screening and relaxations of candidate slabs, 3 runs (at most 96 atoms): from 91 s (1 face) to 5.7 min (13 faces) on 16 vCPUs (AMD EPYC), summing to 9.3 min.", "r²SCAN relaxation in a fixed cell, 5 runs (spin-polarised, cell with vacuum): from 49 s (24 atoms, 64 k-points, 4 steps) to 29 min (72 atoms, 20 k-points, 24 steps) on 16 vCPUs (AMD EPYC), summing to 43 min.", "r²SCAN single point, 10 runs (spin-polarised): from 63 s (24 atoms, 121 k-points, cell with vacuum) to 10 min (36 atoms, 121 k-points, cell with vacuum) on 16 vCPUs (AMD EPYC), summing to 46 min.", "Together these used 26 vCPU-hours.", "These runs were for 5 cuts of its faces together."]}}